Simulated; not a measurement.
{"formula": "KMgP3O9", "space_group": "P-6c2", "property": "Pockels effect", "method": {"name": "r²SCAN perturbation theory for χ⁽²⁾, the Raman tensors, the Born charges and the vibrations at Γ, in a clamped cell at 0 K and at low optical frequency", "program": "The DFT code, with our own scripts for combining those by Veithen, Gonze and Ghosez's formula", "known_error": "In our tests on ten bulk crystals with gaps over 1.5 eV in r²SCAN, a main entry was typically 16% from the measured one and 0.6 to 1.3 times it, but three or four times off against films of AlN and GaN, and other entries were rougher."}, "notes": ["r is in Voigt's notation, with x along a and z along c. Symmetry gives the entries that aren't listed, and all change sign in the inverted crystal.", "Each largest value is over all polarisations of the light and directions of the field. The field's sense, which isn't given, is the one that makes r positive, and its parts' signs follow that.", "A field E changes the refractive index n by −n³rE/2.", "The remaining notes are on the crystal's structure and ground state.", "A real form can lie above another if it is made at high pressure or temperature. DFT can also misrank two forms, as r²SCAN puts rutile above anatase, and hcp Co above bcc.", "The gap in r²SCAN is typically 20 to 30% too narrow, by our tests."], "structure": {"cell": {"a": 6.623, "c": 9.822}, "sites": [["K", "2a", 0, 0, 0], ["Mg", "2c", "1/3", "2/3", 0], ["P", "6k", 0.4416, 0.049, 0.25], ["O", "6k", 0.4275, 0.2839, 0.25], ["O", "12l", 0.0741, 0.4115, 0.12]], "relaxed_in": "r²SCAN", "starting_structure": "a measured one from the Crystallography Open Database"}, "values": {"largest_r_pm_per_V": 0.19, "largest_n3r_pm_per_V": 0.69, "largest_n3r_over_the_permittivity_along_the_field_pm_per_V": 0.13, "of_the_largest_r": {"light_polarised": "along a", "field": "at θ = 90° from z and φ = 90° from x", "electrons_part_pm_per_V": 0.17, "ions_part_pm_per_V": 0.02, "clamped_permittivity_along_the_field": 5.3, "vibrations_that_give_most": [{"frequency_cm-1": 284, "part_pm_per_V": 0.29, "kinetic_energy": "45% on Mg, 40% on O and 15% on P"}, {"frequency_cm-1": 332, "part_pm_per_V": -0.15, "kinetic_energy": "63% on O, 24% on Mg and 13% on P"}, {"frequency_cm-1": 395, "part_pm_per_V": -0.11, "kinetic_energy": "83% on O and 16% on Mg"}]}, "r_pm_per_V": {"r22": 0.19}, "electrons_parts_pm_per_V": {"r22": 0.17}, "ions_parts_pm_per_V": {"r22": 0.02}, "refractive_indices_for_light_polarised": {"across c": 1.536, "along c": 1.522}}, "ground_state": {"method": "r²SCAN", "program": "dft", "energy_above_hull_meV_per_atom": 6, "magnetic_order": "none"}, "notes_on_the_results": {"notes": ["The electrons' response keeps r²SCAN's own gap, which is about 5.8 eV on its k-mesh, though a mesh can miss the band edges. The cell is clamped, as above its acoustic resonances, so the part that a piezoelectric strain adds is left out.", "The product n³r is largest for about the same light and field as r.", "The ratio of n³r to the clamped permittivity along the field is largest for about the same light and field as r.", "The remaining notes are on the crystal's structure and ground state.", "The crystal lies 6 meV per atom above another structure of this formula, one from our own calculations in space group R3."]}, "run_times": {"this_property": ["r²SCAN DFPT Raman tensors and χ⁽²⁾ with their ground state (28 atoms, 18 k-points, further k-points of its own for the field's response): 54 s on 16 vCPUs (Intel Xeon).", "r²SCAN DFPT Γ-point phonons, permittivity and Born charges with their ground state (28 atoms, 48 k-points, further k-points of its own for the field's response): 70 s on 16 vCPUs (AMD EPYC).", "Together these used 33 vCPU-minutes."]}}